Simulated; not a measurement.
{"formula": "ZrFe5P3", "space_group": "Pnma", "property": "Bader charges", "method": {"name": "r²SCAN, with Bader's analysis of the density", "program": "our DFT code", "known_error": "In our tests on over 100 crystals, our DFT code's and VASP's mean charges of an element differed by 0.01 e in the median, and by about 0.3 e at most, in perchlorates, where our DFT code's match a calculation with all the electrons."}, "notes": ["Sites are numbered by element in the order of the structure's list, and are given only where an element's atoms differ by 0.05 e or more.", "A range is over the atoms of one site, which the magnetic order or its distortion makes unlike.", "A Bader charge is not an oxidation state: in a salt it's usually smaller, and in an alloy it also counts how the atoms share the space.", "Our own script averages the atoms' charges, and gives any maximum of the density on a bond between two like atoms of a non-metal or metalloid to those atoms.", "Electrons between the atoms, as in an electride, count as an atom's unless the density has a maximum there.", "The remaining notes are on the crystal's structure and ground state.", "r²SCAN puts the magnetic metals Cr, Fe and Co too low in energy beside many of their compounds, so one that has been made can seem unstable, most of all where that element is among its competing phases.", "r²SCAN can give a metal moments that are too large, or that the real one lacks, and can choose the wrong order."], "caution": "The crystal's structure or ground state is in some doubt; see the notes after the results.", "structure": {"cell": {"a": 11.786, "b": 3.591, "c": 10.334}, "sites": [["Zr", "4c", 0.2032, 0.25, 0.076], ["Fe", "4c", 0.1782, 0.25, 0.7777], ["Fe", "4c", 0.2033, 0.25, 0.3691], ["Fe", "4c", 0.4303, 0.25, 0.961], ["Fe", "4c", 0.4899, 0.25, 0.5934], ["Fe", "4c", 0.4857, 0.25, 0.2057], ["P", "4c", 0.1158, 0.25, 0.5698], ["P", "4c", 0.3745, 0.25, 0.7592], ["P", "4c", 0.3957, 0.25, 0.4066]], "relaxed_in": "r²SCAN", "starting_structure": "a calculated one from the Materials Cloud three-dimensional crystals database, as copied in the data set Massive Atomic Diversity"}, "values": {"mean_charges_e": {"Zr": 1.69, "Fe": 0.28, "P": -1.04}, "charges_of_unlike_sites_e": {"Fe1": 0.32, "Fe2": 0.21, "Fe3": 0.12, "Fe4": 0.14, "Fe5": {"from": 0.61, "to": 0.67}, "P1": -0.97, "P2": -1.05, "P3": {"from": -1.12, "to": -1.06}}, "mean_basin_volumes_Å3": {"Zr": 13.0, "Fe": 10.4, "P": 14.9}}, "ground_state": {"method": "r²SCAN", "program": "our DFT code", "energy_above_hull_meV_per_atom": 15, "magnetic_order": "antiferromagnetic"}, "notes_on_the_results": {"notes": ["The remaining notes are on the crystal's structure and ground state.", "The crystal lies 15 meV per atom above another structure of this formula, one from our own calculations in space group P2_1/m.", "In its magnetic order, a distortion shifts atoms by up to 0.06 Å, which is averaged out in the structure that is given."]}, "run_times": {"this_property": ["Our DFT code, r²SCAN single point with Bader charges (36 atoms, 224 k-points, spin-polarised): 22 min on 16 vCPUs (AMD EPYC)."]}}